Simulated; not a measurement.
{"formula": "Ca4SnSe5", "space_group": "C2/m", "property": "Bader charges", "method": {"name": "r²SCAN+rVV10, with Bader's analysis of the density", "program": "our DFT code", "known_error": "In our tests on over 100 crystals, our DFT code's and VASP's mean charges of an element differed by 0.01 e in the median, and by about 0.3 e at most, in perchlorates, where our DFT code's match a calculation with all the electrons."}, "notes": ["Sites are numbered by element in the order of the structure's list, and are given only where an element's atoms differ by 0.05 e or more.", "A Bader charge is not an oxidation state: in a salt it's usually smaller, and in an alloy it also counts how the atoms share the space.", "Our own script averages the atoms' charges, and gives any maximum of the density on a bond between two like atoms of a non-metal or metalloid to those atoms.", "The values leave out spin–orbit coupling.", "The remaining notes are on the crystal's structure and ground state.", "The gap in r²SCAN+rVV10 is typically 20 to 30% too narrow, by our tests."], "structure": {"cell": {"a": 13.953, "b": 4.191, "c": 10.306, "beta": 119.58}, "sites": [["Ca", "4i", 0.202, 0, 0.798], ["Ca", "4i", 0.4024, 0, 0.6022], ["Sn", "2a", 0, 0, 0], ["Se", "2c", 0, 0, 0.5], ["Se", "4i", 0.2011, 0, 0.3041], ["Se", "4i", 0.3966, 0, 0.1022]], "relaxed_in": "r²SCAN+rVV10", "starting_structure": "a calculated one from the Alexandria database"}, "values": {"mean_charges_e": {"Ca": 1.5, "Sn": 0.97, "Se": -1.39}, "charges_of_unlike_sites_e": {"Se1": -1.5, "Se2": -1.41, "Se3": -1.32}, "mean_basin_volumes_Å3": {"Ca": 13.9, "Sn": 23.3, "Se": 36.6}}, "ground_state": {"method": "r²SCAN+rVV10", "program": "our DFT code", "energy_above_hull_meV_per_atom": 30, "magnetic_order": "none"}, "run_times": {"this_property": ["Our DFT code, r²SCAN+rVV10 single point with Bader charges (10 atoms, 144 k-points): 28 s on 4 vCPUs (AMD EPYC)."]}}